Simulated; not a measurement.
{"formula": "Ba6Sn2Ge", "space_group": "P-62m", "property": "Mössbauer parameters", "of": {"nucleus": "119Sn"}, "method": {"name": "r²SCAN", "program": "dft", "known_error": "These runs use's own PAW data, which differ from the ground state's."}, "notes": ["The parameters are for atoms at rest. Velocities are for the γ ray of 23.87 keV. The splitting has the sign of eQVzz, for the excited level's tabulated quadrupole moment Q of −132 mb (Stone, IAEA, INDC(NDS)-0833, 2021).", "The isomer shift is against CaSnO₃ or SnO₂, from the density at the nucleus by a straight line that is fitted to the measured shifts of 27 sites. How well it ranks similar crystals hasn't been tested.", "Spin–orbit coupling is left out, which can move the gradients at and beside Sn. In our tests it moved some heavy elements' by next to nothing, and Bi's in Bi₂Se₃ by over half."], "caution": "The crystal's structure or ground state is in some doubt; see the notes after the results.", "values": {"sites": {"Sn": {"isomer_shift_mm_per_s": 1.92, "quadrupole_splitting_mm_per_s": -0.44, "Vzz_1e21_V_per_m2": 5.35, "asymmetry": 0, "Vzz_axis": "along c"}}}, "structure": {"cell": {"a": 9.129, "c": 5.279}, "sites": [["Ba", "3f", 0.251, 0, 0], ["Ba", "3g", 0.5904, 0, 0.5], ["Sn", "2c", "1/3", "2/3", 0], ["Ge", "1b", 0, 0, 0.5]], "relaxed_in": "r²SCAN", "starting_structure": "a calculated one from the Alexandria database"}, "ground_state": {"method": "r²SCAN", "program": "dft", "energy_above_hull_meV_per_atom": 35, "magnetic_order": "none"}, "notes_on_the_results": {"notes": ["By Löwdin's projections in the DFT code, Sn's valence shell holds 1.39 s and 3.24 p electrons, of which the p orbital along the axis of Vzz holds 1.07 electrons, and the two across it 1.08 each on average. These counts move charge from anions to cations, so they compare only between sites with like neighbours, and to about 0.03 electron. In our tests an imbalance of under 0.2 electron followed the gradient poorly. In a few test crystals an s electron was worth about +3.6 mm/s of shift, and a p electron −0.4.", "The remaining notes are on the crystal's structure and ground state.", "The ground state's bands, in r²SCAN, touch or overlap only slightly, and that functional can close a real gap."]}, "run_times": {"this_property": ["r²SCAN single point with electric field gradients (9 atoms, 1,296 k-points): 2.6 min on 4 vCPUs (Intel Xeon).", "r²SCAN single point with electric field gradients on a coarser k-mesh as a check (9 atoms, 588 k-points): 62 s on 4 vCPUs (Intel Xeon).", "r²SCAN single point (9 atoms, 360 k-points): 55 s on 4 vCPUs (AMD EPYC).", "Together these used 18 vCPU-minutes."]}}